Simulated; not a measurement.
{"formula": "Rb2PaW3O12", "space_group": "R-3m", "property": "Bader charges", "method": {"name": "r²SCAN, with Bader's analysis of the density", "program": "our DFT code", "known_error": "In our tests on over 100 crystals, our DFT code's and VASP's mean charges of an element differed by 0.01 e in the median, and by about 0.3 e at most, in perchlorates, where our DFT code's match a calculation with all the electrons."}, "notes": ["A Bader charge is not an oxidation state: in a salt it's usually smaller, and in an alloy it also counts how the atoms share the space.", "Our own script averages the atoms' charges, and gives any maximum of the density on a bond between two like atoms of a non-metal or metalloid to those atoms.", "Electrons between the atoms, as in an electride, count as an atom's unless the density has a maximum there.", "The values leave out spin–orbit coupling.", "The remaining notes are on the crystal's structure and ground state.", "Few compounds of Pa have been made, so a missing competing phase is likelier than usual."], "values": {"mean_charges_e": {"Rb": 0.92, "Pa": 2.98, "W": 3.11, "O": -1.18}, "mean_basin_volumes_Å3": {"Rb": 30.6, "Pa": 15.9, "W": 8.8, "O": 15.6}}, "structure": {"cell": {"a": 7.341, "c": 18.838}, "sites": [["Rb", "6c", 0, 0, 0.373], ["Pa", "3a", 0, 0, 0], ["W", "9d", 0.5, 0, 0.5], ["O", "18h", 0.1222, 0.8778, 0.1787], ["O", "18h", 0.1405, 0.8595, 0.934]], "relaxed_in": "r²SCAN", "starting_structure": "a calculated one from the Alexandria database"}, "ground_state": {"method": "r²SCAN", "program": "our DFT code", "energy_above_hull_meV_per_atom": 46, "magnetic_order": "none"}, "notes_on_the_results": {"notes": ["The remaining notes are on the crystal's structure and ground state.", "The ground state's Fermi level lies about 0.2 eV above a gap of about 2.5 eV, with 1 electron between them for every 18 atoms."]}, "run_times": {"this_property": ["Our DFT code, r²SCAN single point with Bader charges (18 atoms, 7×7×7 k-mesh): 22 s on 16 vCPUs (Intel Xeon)."]}}